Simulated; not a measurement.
{"formula": "Cs2GeCl4", "space_group": "I4/mmm", "property": "band gap", "method": {"name": "HSE06, without phonons or spin–orbit coupling, but for the values that name the coupling", "program": "dft", "known_error": "In our tests on 31 oxides and halides of Zn, Cd, Ga, In, Ge, Sn or Sb, HSE06's gap was nearly always narrower than the measured one, by 0.55 eV on average."}, "notes": ["Coordinates of k are in the reciprocal axes of the conventional cell."], "structure": {"cell": {"a": 5.221, "c": 17.04}, "sites": [["Cs", "4e", 0, 0, 0.3575], ["Ge", "2a", 0, 0, 0], ["Cl", "4c", 0, 0.5, 0], ["Cl", "4e", 0, 0, 0.1564]], "relaxed_in": "r²SCAN+rVV10", "starting_structure": "a calculated one from the Open Quantum Materials Database"}, "values": {"band_gap_eV": 2.13, "gap_type": "direct", "valence_top_at": "zone-boundary point k = (0.5, 0.5, 0)", "conduction_bottom_at": "zone-boundary point k = (0.5, 0.5, 0)", "least_direct_gap_eV": 2.13, "band_gap_with_spin_orbit_eV": 2.08}, "ground_state": {"method": "r²SCAN+rVV10", "program": "dft", "energy_above_hull_meV_per_atom": 20, "band_gap_eV": 1.65, "magnetic_order": "none"}, "notes_on_the_results": {"notes": ["The gap with spin–orbit coupling is HSE06's, less the 0.05 eV that the coupling takes from the gap in r²SCAN on this structure."]}, "run_times": {"this_property": ["HSE06 single point with band energies (7 atoms, 75 k-points, bands at 2 k-points): 15 s on 16 vCPUs (Intel Xeon).", "r²SCAN single point, 2 runs (7 atoms): 8 s (36 k-points) and 14 s (147 k-points) on 4 vCPUs (Intel Xeon).", "r²SCAN single point with band energies, 6 runs (7 atoms, 36 k-points): from 4 s (bands at 7 k-points) to 20 s (bands at 51 k-points) on 4 vCPUs (Intel Xeon), summing to 59 s.", "r²SCAN+SOC single point with band energies (7 atoms, 36 k-points, with a search for the band edges over many further k-points): 17 s on 16 vCPUs (Intel Xeon).", "Together these used 14 vCPU-minutes.", "Of these, the runs added for a study of the band edges with spin–orbit coupling (methods run: r²SCAN, r²SCAN+SOC) used 9.9 vCPU-minutes.", "A calculation may also rest on runs that weren't added for it."]}}